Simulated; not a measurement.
{"formula": "V4SnC2S", "space_group": "P-6m2", "property": "magnetocrystalline anisotropy and orbital moments", "method": {"name": "r²SCAN with spin–orbit coupling, in the projected form, by second variation, summed by tetrahedra", "program": "dft", "known_error": "On 20 ferromagnetic metals in our tests, given their measured structures and orders, it had the measured easy direction for 16 and the anisotropy constant within a factor of two for 10, but another order can reverse its sign. r²SCAN has no unique form for spins that can tilt. On 60 random magnets with small cells, in the DFT code but with smearing, older PAW data and coarser k-meshes, the spin–orbit part in its multicollinear form, which we trust less, differed from the projected form's by a median of 21%, and had the other sign for 6. In the projected form, second variation came within 10% of self-consistent runs for 56 of the 58 of those that had both."}, "notes": ["The anisotropy is for 0 K, and includes the dipolar energy. We haven't tested the orbital moments against measurements.", "The remaining notes are on the crystal's structure and ground state.", "r²SCAN can give a metal moments that are too large, or that the real one lacks, and can choose the wrong order."], "values": {"anisotropy_constant_MJ_per_m3": 0.036, "anisotropy_energy_meV_per_magnetic_atom": 0.011, "easy_axis": "c", "direction_is_clear_of_the_k_point_error": true, "orbital_moments_μB": {"spins along c": {"V1": -0.005, "V2": -0.006}, "spins along a": {"V1": -0.006, "V2": -0.007}}}, "structure": {"cell": {"a": 3.111, "c": 11.827}, "sites": [["V", "2g", 0, 0, 0.3622], ["V", "2h", "1/3", "2/3", 0.1924], ["Sn", "1a", 0, 0, 0], ["C", "2i", "2/3", "1/3", 0.2727], ["S", "1d", "1/3", "2/3", 0.5]], "relaxed_in": "r²SCAN", "starting_structure": "a calculated one from the Open Quantum Materials Database"}, "ground_state": {"method": "r²SCAN", "program": "dft", "energy_above_hull_meV_per_atom": 83, "magnetic_order": "antiferromagnetic"}, "notes_on_the_results": {"notes": ["In the calculated order, spins are parallel out to 7.05 Å, and opposed in all of the V2–V2 pairs at 7.28 Å and in none at 7.71 Å. That leaves out the V atoms with smaller moments. An element's sites are numbered as they come in the structure. The real crystal's pattern can be another.", "Spin–orbit coupling is added to the collinear state by second variation. In r²SCAN the spin moments within atomic spheres are V1 ±0.29, V2 ±0.63 μB.", "The easy axis is c. Spins at right angles to it, along a, cost 0.0111 meV per magnetic atom more, so K = 0.0357 MJ/m³, to within about 0.0128 from the k-points and how they are summed.", "In meV per magnetic atom, the energy along a less that along c is made of +0.0241 from spin–orbit coupling in second variation with smearing, −0.0031 from removing the smearing and −0.0100 from the dipolar fields between the atoms (without a sample's shape). Half the change in each element's spin–orbit energy is V +0.0045, Sn +0.0185, C +0.0001, S +0.0007. That splits what two elements cause together equally between them, and would add up to the first part if second order were exact.", "Orbital moments are means over a site's atoms, projected on orthogonalised (Löwdin) atomic orbitals, in second variation, and positive where parallel to the atom's spin.", "The dipolar part is summed over the spin density of the run without spin–orbit coupling. It leaves out each atom's field on itself, taking an atom to be all the points that lie nearest to it. With touching spheres as the atoms, it would be −0.0082 meV per magnetic atom, in place of −0.0100.", "In its projected form, r²SCAN sees the spin density only along the direction that is being tested, so a tilt of the spins away from that direction has no exchange field.", "The finest k-mesh has 2,304 points. The directions' energies are summed on it by tetrahedra, which have no smearing but converge more slowly with the k-mesh. The density, the spin and orbital moments and the elements' shares have a Gaussian smearing of 0.1 eV. The PAW data and the cutoff, of 429 eV, are the defaults of the DFT code."]}, "run_times": {"this_property": ["r²SCAN single point (16 atoms, 288 k-points, spin-polarised): 24 s on 4 vCPUs (Intel Xeon).", "NumPy and SciPy, dipolar sum over the spin density: 6 s on 4 vCPUs (Intel Xeon).", "r²SCAN single point with force-theorem magnetic anisotropy, continued from the converged state, 2 runs (16 atoms, 288 k-points, spin-polarised): 1.7 min and 6.0 min (2,304-point k-mesh for the non-self-consistent bands) on 4 vCPUs (Intel Xeon).", "Together these used 33 vCPU-minutes."]}}